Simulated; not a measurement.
{"pair": "Al–Re", "atomic_numbers": [13, 75], "series": ["Short-range repulsion between Al and another atom", "Short-range repulsion between Re and another atom"], "about": "The energy of two neutral atoms as they're pushed together, over that of the separate atoms in the same method. It sets how an ion scatters and slows in plasma etching, sputtering and implantation. Each value is that of the lowest electronic state found with the nuclei at rest. A real collision can be too fast to stay in that state, and can eject electrons, and in a solid the neighbours change the last few eV.", "method": "All-electron calculations in PySCF, spin-unrestricted, with scalar relativity (spin-free X2C), Gaussian nuclei, density fitting and no spin–orbit coupling. The basis is Dyall's uncontracted all-electron triple-zeta one, to which we added even-tempered diffuse functions, and d and f functions in its gaps. It has no counterpoise correction. Of the functionals, r²SCAN is the main one, and only ωB97M-V has a term for dispersion.", "search": "At each distance r²SCAN searched the spins and the numbers of filled σ, π, δ and φ orbitals, in the like double-zeta basis, with real orbitals and the symmetry C2v. It moved one electron at a time, tried the neighbouring distances' configurations and orbitals, and tried opposite spins on the two atoms. The other methods ranked up to twelve of its configurations within 2 eV of its lowest, in that basis. Its own lowest few and each of theirs were then run in the triple-zeta basis, where each method gives its lowest. They all start from r²SCAN's orbitals, so they can miss a state that it puts higher or lacks, as where Hartree–Fock would part the two spins further, or slide into another of the same symmetry. No solution's stability was tested, so one may be a saddle point, and too high. For each free atom, up to eight within 2 eV were run in every method. A d-block atom was also run from every high-spin filling of its s and d orbitals, and of their hybrids. Under about 100 eV, Hartree–Fock then made a like search of its own for the pair, and gives the lower of its two results. MP2 and CCSD(T) weren't run on that search's states.", "correlated_methods": "CCSD(T) is unrestricted MP2 in the triple-zeta basis, plus the difference between CCSD(T) and MP2 in the double-zeta one, without its highest empty orbitals. For the pair it's the lowest over the configurations that are lowest in r²SCAN, ωB97M-V or MP2. A run with an amplitude over 0.6 has broken down, and isn't counted, for the pair or for an atom. CCSD(T) also needs the same Hartree–Fock determinant in both bases. So under 100 eV it isn't given where a jump in the difference between their MP2 correlation energies suggests otherwise, as at about 0.2% of points. MP2 and CCSD(T) correlate the outer 10 of the 88 electrons, and are given only at distances where a gap still lies between those and the rest. In MP2 tests of four heavy pairs that freeze shallow shells, that raised the repulsion by up to 4% at 20 to 110 eV, and by up to 16% at a few eV.", "formulas": "ZBL, Kr–C and Molière aren't calculations of this pair. They're the general screened Coulomb formulas that simulators of sputtering and implantation use, with the last two on Firsov's screening length, as in SDTrimSP's manual (Mutzke et al., report IPP 2019-02).", "numerical_checks": "A sample of 89 pairs was searched again, about twice as widely. Atoms with open d shells are the hardest to search, and there is one such atom in 39 of those pairs, and two in 14. Of the sample's 1845 distances, the second search was over 0.05 eV lower at 5 (at worst by 0.08 eV, for Mg–La at 2.2 Å, or 4% of its energy of 2.11 eV), and the first at 4 (at worst by 0.12 eV, for Br–Zr at 2 Å, or 7.1% of its energy of -1.67 eV). At 24 test geometries of 12 pairs, a much finer grid, exact integrals on the same density, and dropping fewer nearly dependent functions each moved r²SCAN's repulsion by at most 0.004 eV, and at most 0.7%.", "lab_check": "This sort of pair hasn't been checked against measurements, which we have only for pairs of noble gases. Pairs of noble gases missed our check against 26 curves of 14 pairs, which were fitted to the scattering of fast beams between 1954 and 1974, and mostly come from one review (Leonas, Sov. Phys. Usp. 15, 266 (1973)). At the middles of those curves, from 0.4 to 78 eV, r²SCAN's closest approach is off by a mean 5.4% (the mark was 5%, the signed mean is +3.7% and the worst 13%), CCSD(T)'s by 5.4% and the ZBL formula's by 9.7%. In its changes between pairs, of a mean 0.61 Å, r²SCAN is off by 21% (the mark was a third), with the right sign in 219 of the 222 over 0.1 Å.", "doubts": ["All the methods lack spin–orbit coupling, which is strong in Re. In rough tests of six pairs with W, Pt, Pb or Bi (smeared r²SCAN without spin, in the double-zeta basis), it raised the repulsion by 8 to 48% at 2 to 5 eV, and moved it by up to 5% near 35 eV, and by at most 0.6% over 200 eV. So the last few eV are probably too low, and the free atom's spin needn't be the real one's."], "free_atoms_in_r²SCAN": {"Al": {"spin": 1, "highest_filled_level_eV": -3.33}, "Re": {"spin": 5, "highest_filled_level_eV": -4.91}}, "energies_eV": [{"distance_Å": 0.25, "r²SCAN": 9171.2, "LDA": 9157.0, "PBE0": 9168.5, "ωB97M-V": 9171.8, "Hartree–Fock": 9175.1, "ZBL": 9930.6, "Kr–C": 9319.8, "Molière": 9414.0}, {"distance_Å": 0.3, "r²SCAN": 5831.1, "LDA": 5819.8, "PBE0": 5829.2, "ωB97M-V": 5831.7, "Hartree–Fock": 5834.2, "ZBL": 6417.8, "Kr–C": 6025.0, "Molière": 6328.5}, {"distance_Å": 0.35, "r²SCAN": 3901.9, "LDA": 3891.9, "PBE0": 3900.6, "ωB97M-V": 3902.7, "Hartree–Fock": 3906.5, "ZBL": 4330.8, "Kr–C": 4058.3, "Molière": 4450.1}, {"distance_Å": 0.4, "r²SCAN": 2716.6, "LDA": 2707.4, "PBE0": 2715.6, "ωB97M-V": 2717.5, "Hartree–Fock": 2722.1, "ZBL": 3022.8, "Kr–C": 2821.2, "Molière": 3228.8}, {"distance_Å": 0.45, "r²SCAN": 1939.4, "LDA": 1931.1, "PBE0": 1938.6, "ωB97M-V": 1940.3, "Hartree–Fock": 1945.2, "ZBL": 2167.9, "Kr–C": 2011.7, "Molière": 2395.8}, {"distance_Å": 0.5, "r²SCAN": 1402.6, "LDA": 1395.7, "PBE0": 1402.2, "ωB97M-V": 1403.7, "Hartree–Fock": 1408.2, "ZBL": 1589.6, "Kr–C": 1465.1, "Molière": 1807.3}, {"distance_Å": 0.6, "r²SCAN": 767.6, "LDA": 762.2, "PBE0": 767.5, "ωB97M-V": 768.7, "Hartree–Fock": 772.6, "ZBL": 900.2, "Kr–C": 817.6, "Molière": 1064.9}, {"distance_Å": 0.7, "r²SCAN": 451.7, "LDA": 447.2, "PBE0": 451.8, "ωB97M-V": 452.9, "Hartree–Fock": 456.6, "ZBL": 537.2, "Kr–C": 480.8, "Molière": 647.9}, {"distance_Å": 0.8, "r²SCAN": 280.6, "LDA": 276.6, "PBE0": 280.9, "ωB97M-V": 281.7, "Hartree–Fock": 286.1, "ZBL": 333.2, "Kr–C": 294.0, "Molière": 403.0}, {"distance_Å": 0.9, "r²SCAN": 178.0, "LDA": 174.4, "PBE0": 178.4, "ωB97M-V": 179.0, "Hartree–Fock": 184.5, "MP2": 181.9, "CCSD(T)": 182.2, "ZBL": 213.0, "Kr–C": 185.0, "Molière": 254.7}, {"distance_Å": 1.0, "r²SCAN": 113.4, "LDA": 110.2, "PBE0": 113.7, "ωB97M-V": 114.2, "Hartree–Fock": 119.4, "MP2": 115.3, "CCSD(T)": 115.8, "ZBL": 139.6, "Kr–C": 119.0, "Molière": 163.1}, {"distance_Å": 1.1, "r²SCAN": 72.63, "LDA": 69.8, "PBE0": 72.9, "ωB97M-V": 73.28, "Hartree–Fock": 77.63, "MP2": 74.04, "CCSD(T)": 74.53, "ZBL": 93.47, "Kr–C": 77.86, "Molière": 105.5}, {"distance_Å": 1.2, "r²SCAN": 46.63, "LDA": 44.71, "PBE0": 47.11, "ωB97M-V": 47.6, "Hartree–Fock": 51.27, "MP2": 48.22, "CCSD(T)": 48.61, "ZBL": 63.76, "Kr–C": 51.58, "Molière": 68.76}, {"distance_Å": 1.3, "r²SCAN": 30.38, "LDA": 28.7, "PBE0": 30.88, "ωB97M-V": 31.27, "Hartree–Fock": 34.34, "MP2": 31.77, "CCSD(T)": 32.09, "ZBL": 44.24, "Kr–C": 34.51, "Molière": 45.15}, {"distance_Å": 1.4, "r²SCAN": 19.48, "LDA": 18.39, "PBE0": 19.99, "ωB97M-V": 20.43, "Hartree–Fock": 22.9, "MP2": 20.76, "CCSD(T)": 21.08, "ZBL": 31.17, "Kr–C": 23.28, "Molière": 29.83}, {"distance_Å": 1.5, "r²SCAN": 12.06, "LDA": 11.11, "PBE0": 12.58, "ωB97M-V": 13.06, "Hartree–Fock": 15.42, "MP2": 13.26, "CCSD(T)": 13.55, "ZBL": 22.28, "Kr–C": 15.8, "Molière": 19.8}, {"distance_Å": 1.6, "r²SCAN": 7.084, "LDA": 6.269, "PBE0": 7.605, "ωB97M-V": 8.136, "Hartree–Fock": 10.43, "MP2": 8.273, "CCSD(T)": 8.491, "ZBL": 16.14, "Kr–C": 10.79, "Molière": 13.21}, {"distance_Å": 1.8, "r²SCAN": 1.427, "LDA": 0.731, "PBE0": 1.942, "ωB97M-V": 2.589, "Hartree–Fock": 4.689, "MP2": 2.782, "CCSD(T)": 2.737, "ZBL": 8.765, "Kr–C": 5.09, "Molière": 5.94}, {"distance_Å": 2.0, "r²SCAN": -0.999, "LDA": -1.599, "PBE0": -0.494, "ωB97M-V": 0.235, "Hartree–Fock": 1.98, "MP2": 0.572, "CCSD(T)": 0.249, "ZBL": 4.952, "Kr–C": 2.435, "Molière": 2.705}, {"distance_Å": 2.2, "r²SCAN": -1.78, "LDA": -2.284, "PBE0": -1.28, "ωB97M-V": -0.627, "Hartree–Fock": 0.807, "MP2": -0.103, "CCSD(T)": -0.579, "ZBL": 2.886, "Kr–C": 1.177, "Molière": 1.245}], "closest_approach": {"about": "The turning point of a head-on collision with that energy in the centre-of-mass frame, by interpolating each method's energies.", "values": [{"energy_eV": 1, "distance_Å": {"r²SCAN": 1.825, "LDA": 1.785, "PBE0": 1.857, "ωB97M-V": 1.912, "Hartree–Fock": 2.153, "MP2": 1.941, "CCSD(T)": 1.915, "ZBL": 2.62, "Kr–C": 2.245, "Molière": 2.257}, "formulas'_errors_in_%_of_r²SCAN's_distance": {"ZBL": 43.6, "Kr–C": 23.0, "Molière": 23.7}, "of_the_methods_but_Hartree–Fock": {"spread_in_%_of_r²SCAN's_distance": 8.6, "against_ZBL": "all stop the atoms closer together"}}, {"energy_eV": 3, "distance_Å": {"r²SCAN": 1.725, "LDA": 1.697, "PBE0": 1.747, "ωB97M-V": 1.778, "Hartree–Fock": 1.905, "MP2": 1.788, "CCSD(T)": 1.786, "ZBL": 2.185, "Kr–C": 1.943, "Molière": 1.974}, "formulas'_errors_in_%_of_r²SCAN's_distance": {"ZBL": 26.7, "Kr–C": 12.6, "Molière": 14.4}, "of_the_methods_but_Hartree–Fock": {"spread_in_%_of_r²SCAN's_distance": 5.3, "against_ZBL": "all stop the atoms closer together"}}, {"energy_eV": 10, "distance_Å": {"r²SCAN": 1.537, "LDA": 1.52, "PBE0": 1.547, "ωB97M-V": 1.558, "Hartree–Fock": 1.611, "MP2": 1.561, "CCSD(T)": 1.566, "ZBL": 1.756, "Kr–C": 1.62, "Molière": 1.669}, "formulas'_errors_in_%_of_r²SCAN's_distance": {"ZBL": 14.2, "Kr–C": 5.4, "Molière": 8.6}, "of_the_methods_but_Hartree–Fock": {"spread_in_%_of_r²SCAN's_distance": 3.0, "against_ZBL": "all stop the atoms closer together"}}, {"energy_eV": 30, "distance_Å": {"r²SCAN": 1.303, "LDA": 1.29, "PBE0": 1.307, "ωB97M-V": 1.31, "Hartree–Fock": 1.333, "MP2": 1.314, "CCSD(T)": 1.316, "ZBL": 1.411, "Kr–C": 1.335, "Molière": 1.399}, "formulas'_errors_in_%_of_r²SCAN's_distance": {"ZBL": 8.3, "Kr–C": 2.5, "Molière": 7.3}, "of_the_methods_but_Hartree–Fock": {"spread_in_%_of_r²SCAN's_distance": 2.0, "against_ZBL": "all stop the atoms closer together"}}, {"energy_eV": 100, "distance_Å": {"r²SCAN": 1.028, "LDA": 1.021, "PBE0": 1.029, "ωB97M-V": 1.03, "Hartree–Fock": 1.041, "MP2": 1.032, "CCSD(T)": 1.033, "ZBL": 1.083, "Kr–C": 1.041, "Molière": 1.112}, "formulas'_errors_in_%_of_r²SCAN's_distance": {"ZBL": 5.3, "Kr–C": 1.2, "Molière": 8.2}, "of_the_methods_but_Hartree–Fock": {"spread_in_%_of_r²SCAN's_distance": 1.1, "against_ZBL": "all stop the atoms closer together"}}, {"energy_eV": 300, "distance_Å": {"r²SCAN": 0.786, "LDA": 0.783, "PBE0": 0.786, "ωB97M-V": 0.786, "Hartree–Fock": 0.789, "ZBL": 0.823, "Kr–C": 0.796, "Molière": 0.864}, "formulas'_errors_in_%_of_r²SCAN's_distance": {"ZBL": 4.8, "Kr–C": 1.3, "Molière": 10.0}, "of_the_methods_but_Hartree–Fock": {"spread_in_%_of_r²SCAN's_distance": 0.5, "against_ZBL": "all stop the atoms closer together"}}, {"energy_eV": 1000, "distance_Å": {"r²SCAN": 0.555, "LDA": 0.554, "PBE0": 0.555, "ωB97M-V": 0.555, "Hartree–Fock": 0.555, "ZBL": 0.581, "Kr–C": 0.564, "Molière": 0.612}, "formulas'_errors_in_%_of_r²SCAN's_distance": {"ZBL": 4.7, "Kr–C": 1.8, "Molière": 10.4}, "of_the_methods_but_Hartree–Fock": {"spread_in_%_of_r²SCAN's_distance": 0.2, "against_ZBL": "all stop the atoms closer together"}}, {"energy_eV": 3000, "distance_Å": {"r²SCAN": 0.3859, "LDA": 0.3854, "PBE0": 0.3858, "ωB97M-V": 0.3859, "Hartree–Fock": 0.3861, "ZBL": 0.4011, "Kr–C": 0.3913, "Molière": 0.412}, "formulas'_errors_in_%_of_r²SCAN's_distance": {"ZBL": 3.9, "Kr–C": 1.4, "Molière": 6.8}, "of_the_methods_but_Hartree–Fock": {"spread_in_%_of_r²SCAN's_distance": 0.1, "against_ZBL": "all stop the atoms closer together"}}]}, "momentum_transfer_cross_section": {"about": "The classical scattering integral of 1 − cos θ over the impact area, at that energy in the centre-of-mass frame, by our own quadrature. A calculated curve counts only where it's positive, so the pair's attraction is left out. The nuclear stopping is the energy that the moving atom loses to one at rest, integrated over the impact area, and so is that area times half its loss in a head-on collision. It's for the elements' mean masses, and leaves out electronic stopping.", "values": [{"energy_eV": 100, "area_Å²": {"r²SCAN": 3.89, "LDA": 3.83, "PBE0": 3.89, "ωB97M-V": 3.9, "MP2": 3.91, "CCSD(T)": 3.93, "ZBL": 4.33, "Kr–C": 3.97, "Molière": 4.48}, "formulas'_errors_in_%_of_r²SCAN's_area": {"ZBL": 11.4, "Kr–C": 2.3, "Molière": 15.2}, "nuclear_stopping": {"Al on Re": {"energy_in_the_laboratory_eV": 114, "eV_Å²": {"r²SCAN": 98.4, "ZBL": 110.0}}, "Re on Al": {"energy_in_the_laboratory_eV": 790, "eV_Å²": {"r²SCAN": 679.0, "ZBL": 756.0}}}}, {"energy_eV": 300, "area_Å²": {"r²SCAN": 2.36, "LDA": 2.34, "PBE0": 2.36, "ωB97M-V": 2.36, "ZBL": 2.57, "Kr–C": 2.4, "Molière": 2.8}, "formulas'_errors_in_%_of_r²SCAN's_area": {"ZBL": 8.8, "Kr–C": 1.6, "Molière": 18.5}, "nuclear_stopping": {"Al on Re": {"energy_in_the_laboratory_eV": 343, "eV_Å²": {"r²SCAN": 179.0, "ZBL": 195.0}}, "Re on Al": {"energy_in_the_laboratory_eV": 2370, "eV_Å²": {"r²SCAN": 1240.0, "ZBL": 1350.0}}}}, {"energy_eV": 1000, "area_Å²": {"r²SCAN": 1.22, "LDA": 1.21, "PBE0": 1.22, "ωB97M-V": 1.22, "ZBL": 1.33, "Kr–C": 1.26, "Molière": 1.49}, "formulas'_errors_in_%_of_r²SCAN's_area": {"ZBL": 9.7, "Kr–C": 3.4, "Molière": 22.6}, "nuclear_stopping": {"Al on Re": {"energy_in_the_laboratory_eV": 1145, "eV_Å²": {"r²SCAN": 308.0, "ZBL": 338.0}}, "Re on Al": {"energy_in_the_laboratory_eV": 7901, "eV_Å²": {"r²SCAN": 2120.0, "ZBL": 2330.0}}}}, {"energy_eV": 3000, "area_Å²": {"r²SCAN": 0.616, "LDA": 0.614, "PBE0": 0.615, "ωB97M-V": 0.616, "ZBL": 0.667, "Kr–C": 0.633, "Molière": 0.727}, "formulas'_errors_in_%_of_r²SCAN's_area": {"ZBL": 8.3, "Kr–C": 2.8, "Molière": 18.1}, "nuclear_stopping": {"Al on Re": {"energy_in_the_laboratory_eV": 3435, "eV_Å²": {"r²SCAN": 467.0, "ZBL": 506.0}}, "Re on Al": {"energy_in_the_laboratory_eV": 23704, "eV_Å²": {"r²SCAN": 3230.0, "ZBL": 3490.0}}}}]}, "electronic_states": {"about": "In r²SCAN. The screening is the energy as a share of the bare nuclei's repulsion. The spin is the excess of electrons with one spin over those with the other, or 2S. Where S² is well over S(S + 1), the determinant mixes several spin states, and its spin needn't be the true ground state's. Other methods' spins are given where their lowest configuration's differs. A dipole is positive if the second atom's end is. The next configuration's energy is over the lowest's, and is given only where one that was run lies within 1 eV. It has to differ in its numbers of σ, π, δ or φ electrons, or of doubly filled orbitals.", "values": [{"distance_Å": 0.25, "screening": 0.163, "electrons": "32 σ, 36 π, 16 δ, 4 φ", "spin": 0, "S²": 0.0, "highest_filled_level_eV": -5.93, "dipole_D": 2.45, "starts_tried": 6}, {"distance_Å": 0.3, "screening": 0.125, "electrons": "32 σ, 36 π, 16 δ, 4 φ", "spin": 0, "S²": 0.0, "highest_filled_level_eV": -6.17, "dipole_D": 2.05, "starts_tried": 5}, {"distance_Å": 0.35, "screening": 0.0973, "electrons": "32 σ, 36 π, 16 δ, 4 φ", "spin": 0, "S²": 0.0, "highest_filled_level_eV": -6.35, "dipole_D": 1.69, "starts_tried": 6}, {"distance_Å": 0.4, "screening": 0.0774, "electrons": "32 σ, 36 π, 16 δ, 4 φ", "spin": 0, "S²": 0.0, "highest_filled_level_eV": -6.14, "dipole_D": 0.25, "starts_tried": 7}, {"distance_Å": 0.45, "screening": 0.0622, "electrons": "32 σ, 36 π, 16 δ, 4 φ", "spin": 0, "S²": 0.0, "highest_filled_level_eV": -5.36, "dipole_D": -1.69, "starts_tried": 10}, {"distance_Å": 0.5, "screening": 0.05, "electrons": "32 σ, 36 π, 16 δ, 4 φ", "spin": 0, "S²": 0.0, "highest_filled_level_eV": -5.77, "dipole_D": 2.04, "starts_tried": 8}, {"distance_Å": 0.6, "screening": 0.0328, "electrons": "32 σ, 36 π, 16 δ, 4 φ", "spin": 0, "S²": 0.0, "highest_filled_level_eV": -4.82, "dipole_D": 3.91, "next_configuration_eV": 0.76, "starts_tried": 11}, {"distance_Å": 0.7, "screening": 0.0225, "electrons": "32 σ, 36 π, 16 δ, 4 φ", "spin": 0, "S²": 0.37, "highest_filled_level_eV": -4.62, "dipole_D": 3.01, "next_configuration_eV": 0.78, "starts_tried": 11}, {"distance_Å": 0.8, "screening": 0.016, "electrons": "32 σ, 36 π, 16 δ, 4 φ", "spin": 0, "S²": 0.22, "highest_filled_level_eV": -4.39, "dipole_D": 1.83, "next_configuration_eV": 0.93, "starts_tried": 12}, {"distance_Å": 0.9, "screening": 0.0114, "electrons": "32 σ, 36 π, 16 δ, 4 φ", "spin": 0, "S²": 0.0, "highest_filled_level_eV": -4.55, "dipole_D": 0.77, "spin_in_other_methods": {"MP2": 2, "CCSD(T)": 2}, "starts_tried": 14}, {"distance_Å": 1.0, "screening": 0.00808, "electrons": "32 σ, 36 π, 16 δ, 4 φ", "spin": 0, "S²": 0.0, "highest_filled_level_eV": -4.3, "dipole_D": 0.34, "next_configuration_eV": 0.91, "starts_tried": 15}, {"distance_Å": 1.1, "screening": 0.00569, "electrons": "32 σ, 36 π, 16 δ, 4 φ", "spin": 0, "S²": 0.0, "highest_filled_level_eV": -3.62, "dipole_D": 0.34, "spin_in_other_methods": {"Hartree–Fock": 2}, "next_configuration_eV": 0.01, "starts_tried": 19}, {"distance_Å": 1.2, "screening": 0.00399, "electrons": "33 σ, 36 π, 15 δ, 4 φ", "spin": 2, "S²": 2.01, "highest_filled_level_eV": -4.3, "dipole_D": 2.03, "next_configuration_eV": 0.63, "starts_tried": 17}, {"distance_Å": 1.3, "screening": 0.00281, "electrons": "33 σ, 36 π, 15 δ, 4 φ", "spin": 2, "S²": 2.02, "highest_filled_level_eV": -3.86, "dipole_D": 1.97, "spin_in_other_methods": {"Hartree–Fock": 4}, "next_configuration_eV": 0.4, "starts_tried": 20}, {"distance_Å": 1.4, "screening": 0.00194, "electrons": "34 σ, 36 π, 14 δ, 4 φ", "spin": 4, "S²": 6.03, "highest_filled_level_eV": -4.2, "dipole_D": -0.56, "next_configuration_eV": 0.51, "starts_tried": 18}, {"distance_Å": 1.5, "screening": 0.00129, "electrons": "34 σ, 36 π, 14 δ, 4 φ", "spin": 4, "S²": 6.04, "highest_filled_level_eV": -4.4, "dipole_D": -0.07, "spin_in_other_methods": {"LDA": 2}, "next_configuration_eV": 0.95, "starts_tried": 17}, {"distance_Å": 1.6, "screening": 0.000807, "electrons": "34 σ, 36 π, 14 δ, 4 φ", "spin": 4, "S²": 6.04, "highest_filled_level_eV": -4.55, "dipole_D": 0.22, "starts_tried": 18}, {"distance_Å": 1.8, "screening": 0.000183, "electrons": "34 σ, 36 π, 14 δ, 4 φ", "spin": 4, "S²": 6.07, "highest_filled_level_eV": -4.86, "dipole_D": 0.49, "starts_tried": 21}, {"distance_Å": 2.0, "screening": -0.000142, "electrons": "34 σ, 36 π, 14 δ, 4 φ", "spin": 4, "S²": 6.15, "highest_filled_level_eV": -4.7, "dipole_D": 0.57, "next_configuration_eV": 0.91, "starts_tried": 21}, {"distance_Å": 2.2, "screening": -0.000279, "electrons": "34 σ, 36 π, 14 δ, 4 φ", "spin": 4, "S²": 6.3, "highest_filled_level_eV": -4.32, "dipole_D": 0.59, "next_configuration_eV": 0.36, "starts_tried": 21}]}, "convergence_with_the_basis": [{"distance_Å": 0.4, "r²SCAN_eV": {"double_zeta": 2744.7, "triple_zeta": 2716.6, "quadruple_zeta": 2712.6}, "triple_over_quadruple_in_%": 0.1}, {"distance_Å": 0.8, "r²SCAN_eV": {"double_zeta": 284.7, "triple_zeta": 280.6, "quadruple_zeta": 279.8}, "triple_over_quadruple_in_%": 0.3}, {"distance_Å": 1.3, "r²SCAN_eV": {"double_zeta": 30.92, "triple_zeta": 30.38, "quadruple_zeta": 30.24}, "triple_over_quadruple_in_%": 0.4}, {"distance_Å": 1.8, "r²SCAN_eV": {"double_zeta": 1.537, "triple_zeta": 1.427, "quadruple_zeta": 1.401}, "triple_over_quadruple_in_%": 1.9}], "against_VASP": {"about": "How close VASP's PAW files can come. These are other runs than those above: r²SCAN without spin and with Fermi smearing of 0.3 eV, for the pair and its atoms, so that both codes treat spin and occupations alike. The values are free energies. VASP had its PBE-made files, a cubic box of 11 Å and the stated cutoff. Its error is against PySCF with all electrons, and includes those of its frozen cores, its overlapping spheres, its cutoff and its box, and that of PySCF's basis. The box's reached 3.5% in tests with Cs, at 3 eV. VASP's error is given as a percentage only where the all-electron repulsion is over 3 eV. A null is a run that didn't converge or finish, as VASP's may not where its spheres overlap far.", "values": [{"distance_Å": 0.9, "all_electrons_eV": 175.3, "VASP_eV": {"Al and Re at 400 eV": 47.85, "Al and Re_pv at 400 eV": 65.9, "Al_sv_GW and Re_sv_GW at 900 eV": null}, "error_in_%": {"Al and Re at 400 eV": -72.7, "Al and Re_pv at 400 eV": -62.4}}, {"distance_Å": 1.0, "all_electrons_eV": 110.6, "VASP_eV": {"Al and Re at 400 eV": 37.06, "Al and Re_pv at 400 eV": 49.38, "Al_sv_GW and Re_sv_GW at 900 eV": null}, "error_in_%": {"Al and Re at 400 eV": -66.5, "Al and Re_pv at 400 eV": -55.3}}, {"distance_Å": 1.1, "all_electrons_eV": 69.61, "VASP_eV": {"Al and Re at 400 eV": 29.13, "Al and Re_pv at 400 eV": 37.92, "Al_sv_GW and Re_sv_GW at 900 eV": 70.0}, "error_in_%": {"Al and Re at 400 eV": -58.1, "Al and Re_pv at 400 eV": -45.5, "Al_sv_GW and Re_sv_GW at 900 eV": 0.6}}, {"distance_Å": 1.2, "all_electrons_eV": 43.95, "VASP_eV": {"Al and Re at 400 eV": 22.67, "Al and Re_pv at 400 eV": 28.91, "Al_sv_GW and Re_sv_GW at 900 eV": 44.93}, "error_in_%": {"Al and Re at 400 eV": -48.4, "Al and Re_pv at 400 eV": -34.2, "Al_sv_GW and Re_sv_GW at 900 eV": 2.2}}, {"distance_Å": 1.3, "all_electrons_eV": 27.87, "VASP_eV": {"Al and Re at 400 eV": 17.06, "Al and Re_pv at 400 eV": 21.3, "Al_sv_GW and Re_sv_GW at 900 eV": 28.4}, "error_in_%": {"Al and Re at 400 eV": -38.8, "Al and Re_pv at 400 eV": -23.6, "Al_sv_GW and Re_sv_GW at 900 eV": 1.9}}, {"distance_Å": 1.4, "all_electrons_eV": 17.44, "VASP_eV": {"Al and Re at 400 eV": 12.13, "Al and Re_pv at 400 eV": 14.85, "Al_sv_GW and Re_sv_GW at 900 eV": 17.76}, "error_in_%": {"Al and Re at 400 eV": -30.4, "Al and Re_pv at 400 eV": -14.8, "Al_sv_GW and Re_sv_GW at 900 eV": 1.9}}, {"distance_Å": 1.5, "all_electrons_eV": 10.39, "VASP_eV": {"Al and Re at 400 eV": 7.918, "Al and Re_pv at 400 eV": 9.562, "Al_sv_GW and Re_sv_GW at 900 eV": 10.62}, "error_in_%": {"Al and Re at 400 eV": -23.8, "Al and Re_pv at 400 eV": -8.0, "Al_sv_GW and Re_sv_GW at 900 eV": 2.2}}, {"distance_Å": 1.6, "all_electrons_eV": 5.587, "VASP_eV": {"Al and Re at 400 eV": 4.489, "Al and Re_pv at 400 eV": 5.411, "Al_sv_GW and Re_sv_GW at 900 eV": 5.727}, "error_in_%": {"Al and Re at 400 eV": -19.7, "Al and Re_pv at 400 eV": -3.1, "Al_sv_GW and Re_sv_GW at 900 eV": 2.5}}, {"distance_Å": 1.8, "all_electrons_eV": 0.126, "VASP_eV": {"Al and Re at 400 eV": -0.081, "Al and Re_pv at 400 eV": 0.148, "Al_sv_GW and Re_sv_GW at 900 eV": 0.162}}, {"distance_Å": 2.0, "all_electrons_eV": -2.216, "VASP_eV": {"Al and Re at 400 eV": -2.255, "Al and Re_pv at 400 eV": -2.212, "Al_sv_GW and Re_sv_GW at 900 eV": -2.211}}, {"distance_Å": 2.2, "all_electrons_eV": -3.04, "VASP_eV": {"Al and Re at 400 eV": -3.046, "Al and Re_pv at 400 eV": -3.038, "Al_sv_GW and Re_sv_GW at 900 eV": -3.034}}]}, "run_times": ["a free atom's levels in PySCF, in r²SCAN and then Hartree–Fock, to choose its frozen core, 2 runs (1 atoms): 2 to 19 s each on 16 vCPUs (AMD EPYC).", "all-electron runs of a free atom in PySCF: a search of its configurations in r²SCAN, and then LDA, PBE0, ωB97M-V, Hartree–Fock, MP2 and CCSD(T), 2 runs (1 atoms): 7 to 161 s each on 16 vCPUs (AMD EPYC).", "all-electron runs of the pair at each distance in PySCF: a search of its configurations in r²SCAN, and then LDA, PBE0, ωB97M-V, Hartree–Fock, MP2 and CCSD(T) (2 atoms): 4,277 s on 32 vCPUs (Intel Xeon).", "a search of the pair's configurations, in all-electron Hartree–Fock in PySCF (2 atoms): 3,718 s on 16 vCPUs (AMD EPYC).", "all-electron runs of a free atom in PySCF, from each high-spin filling of its s and d orbitals: r²SCAN, LDA, PBE0, ωB97M-V, Hartree–Fock, MP2 and CCSD(T) (1 atoms): 150 s on 16 vCPUs (AMD EPYC).", "all-electron r²SCAN single points without spin in PySCF, of the pair and its atoms (2 atoms): 174 s on 16 vCPUs (Intel Xeon)."]}